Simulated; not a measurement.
{"material": "amorphous Ba₀.₈Nb₀.₂O₁.₃ on GaN", "family": "amorphous insulators on GaN and silicon carbide", "design": {"channel": "GaN", "host": "Ba", "guest": "Nb", "share": 0.2, "nitrogen": 0}, "what": "one cell of amorphous Ba₀.₈Nb₀.₂O₁.₃", "formula": "Ba32Nb8O52", "method": "Quenched from the melt with the learned potential PET-MAD, which also gave the vibrations, and relaxed with its cell in r²SCAN (our DFT code). The gap with vibrations is from one snapshot, so its difference from the gap at rest is noisy. A gap is at Γ. It passes over one filled level for every 20 anions, and up to as many empty ones that are spread over fewer than ten atoms. Our DFT code is version 0.2.0, and VASP is version 6.6.1, in our patched build r10. PET-MAD gives forces in two ways, as the gradient of its energy and by a quicker direct prediction, which needn't agree with it. This cell was quenched with the gradient, and the glasses in the method's own check against measurements with the direct forces. The optical permittivity is from r²SCAN in VASP.", "check_against_measurements": {"summary": "Barriers for holes were compared with 18 photoemission values from three groups, mostly of simple oxides on GaN. A change of insulator within one group's values was 0.63 eV off, against 1.03 eV for predicting no change, but among the metal oxides alone it was hardly better than predicting no change. Barriers for electrons failed the same check (1.6 eV off, no better than no change), and oxynitrides, the interface's own dipole and the other properties are unchecked.", "properties": {"barrier for holes": {"bar": "missed, with an error in a change of 0.63 eV, where 0.5 was allowed and predicting no change gives 1.03", "least_change_taken_as_resolved": "0.65 eV"}}, "failed": {"barrier for electrons": "an error in a change of 1.63 eV, against a bar of 0.50 and 1.60 for predicting no change"}}, "known_limit": "Against 12 measured cases on GaN and SiC, ten of this method's conduction edges were within about 0.8 eV, as often high as low. MgO's was about 3 eV too low, and that of an oxide of Al and Ti 1.5 eV too high. So a change in the barrier for electrons between insulators was no better than predicting none.", "caveats": ["By our own rule, a cell is partly crystallised if its cations' strongest Bragg peak is over half a perfect crystal's. Glassy ones have 0.15 to 0.4 of it, and some lie between.", "The hybrid's gaps of these glasses can miss those of real films by about 2 eV either way. Silica's is 9.9 eV against a measured 8.9 (Afanas'ev and Stesmans, 2000), and MgO's barriers on GaN are 2.3 eV for holes and 0.1 for electrons, against a measured 1.2 and 2.8 (Supardan and colleagues, 2019)."], "quench_ps": 13.8, "partly_crystallised": false, "density_g_cm3": 4.935, "optical_permittivity_zz": 3.424, "gap_ev": {"r2scan": 3.039, "hse06": 3.946, "dielectric_dependent_pbe0": 5.015, "dielectric_dependent_pbe0_with_vibrations": 4.835}, "cations": {"Ba": {"anions_around": 5.594, "median_bond_angstrom": 2.721}, "Nb": {"anions_around": 4.125, "median_bond_angstrom": 1.857}}, "largest_force_left_ev_angstrom": 0.019, "structure_from_learned_potential": {"lattice_angstrom": [[12.778, 0.0, 0.0], [0.0, 12.778, 0.0], [0.0, 0.0, 12.778]], "sites_fractional": [["Nb", 0.4333, 0.736, 0.8073], ["Ba", 0.1647, 0.7348, 0.888], ["Nb", 0.116, 0.524, 0.1317], ["O", 0.7322, 0.5535, 0.1817], ["Ba", 0.0804, 0.2616, 0.0534], ["Nb", 0.5727, 0.2656, 0.9191], ["O", 0.2693, 0.99, 0.2996], ["O", 0.7737, 0.0523, 0.47], ["Ba", 0.2926, 0.5846, 0.3381], ["Nb", 0.6389, 0.6034, 0.0808], ["Ba", 0.6605, 0.4946, 0.7591], ["Ba", 0.629, 0.9494, 0.0255], ["O", 0.8713, 0.2253, 0.1509], ["O", 0.3118, 0.1644, 0.542], ["Ba", 0.0728, 0.4529, 0.824], ["Ba", 0.3581, 0.8417, 0.4337], ["O", 0.7813, 0.957, 0.9081], ["Ba", 0.8964, 0.2279, 0.816], ["O", 0.0244, 0.1166, 0.9426], ["O", 0.7012, 0.2998, 0.8618], ["O", 0.6361, 0.7488, 0.0774], ["O", 0.8547, 0.4102, 0.6806], ["Ba", 0.4506, 0.3001, 0.639], ["Nb", 0.8907, 0.5265, 0.6029], ["O", 0.681, 0.5454, 0.9562], ["Ba", 0.8994, 0.6133, 0.2948], ["Ba", 0.4053, 0.7751, 0.0789], ["O", 0.91, 0.0938, 0.6513], ["O", 0.9503, 0.9093, 0.5073], ["Nb", 0.3066, 0.039, 0.6152], ["O", 0.5889, 0.1602, 0.6277], ["Ba", 0.1439, 0.812, 0.1813], ["Ba", 0.3746, 0.4547, 0.0182], ["O", 0.24, 0.8652, 0.003], ["Ba", 0.1427, 0.3077, 0.5677], ["O", 0.3387, 0.7546, 0.2545], ["O", 0.3123, 0.7457, 0.7308], ["Ba", 0.8107, 0.3922, 0.05], ["O", 0.1092, 0.6171, 0.2539], ["O", 0.602, 0.4143, 0.5866], ["O", 0.2007, 0.9573, 0.5568], ["O", 0.0965, 0.2306, 0.3823], ["Ba", 0.8057, 0.9025, 0.3207], ["Ba", 0.668, 0.1948, 0.2149], ["O", 0.7246, 0.2994, 0.3711], ["O", 0.4334, 0.9715, 0.6007], ["O", 0.2386, 0.4518, 0.1948], ["O", 0.5715, 0.8803, 0.4208], ["O", 0.4366, 0.9802, 0.1224], ["Ba", 0.2827, 0.2949, 0.3377], ["O", 0.5341, 0.6719, 0.7226], ["Ba", 0.0992, 0.768, 0.5936], ["Ba", 0.6506, 0.747, 0.5499], ["O", 0.4998, 0.6318, 0.4416], ["O", 0.0252, 0.5665, 0.6388], ["O", 0.5372, 0.1229, 0.9098], ["O", 0.9927, 0.4504, 0.1642], ["O", 0.7507, 0.7077, 0.3764], ["O", 0.4748, 0.352, 0.8526], ["Ba", 0.3306, 0.0282, 0.9441], ["Ba", 0.3796, 0.5782, 0.5868], ["O", 0.2762, 0.065, 0.7543], ["O", 0.2499, 0.6944, 0.4988], ["Ba", 0.9033, 0.0328, 0.0774], ["Ba", 0.744, 0.2629, 0.5626], ["Ba", 0.843, 0.8033, 0.8201], ["Ba", 0.5983, 0.0097, 0.748], ["O", 0.28, 0.1493, 0.1254], ["Ba", 0.5699, 0.7409, 0.2925], ["O", 0.5034, 0.5723, 0.1237], ["O", 0.4743, 0.865, 0.8652], ["O", 0.878, 0.4909, 0.46], ["Ba", 0.0725, 0.0324, 0.7796], ["O", 0.7218, 0.0096, 0.183], ["O", 0.4451, 0.1499, 0.2933], ["Ba", 0.5575, 0.0652, 0.4529], ["O", 0.0297, 0.834, 0.7819], ["O", 0.0911, 0.6479, 0.0511], ["O", 0.5806, 0.3055, 0.057], ["Nb", 0.359, 0.0643, 0.212], ["O", 0.9898, 0.93, 0.2397], ["Ba", 0.0867, 0.032, 0.3847], ["O", 0.1743, 0.456, 0.0007], ["O", 0.3923, 0.6459, 0.9146], ["Ba", 0.9267, 0.313, 0.3166], ["O", 0.3123, 0.405, 0.5017], ["O", 0.7588, 0.903, 0.6541], ["Nb", 0.8493, 0.9876, 0.575], ["O", 0.7956, 0.626, 0.6511], ["O", 0.079, 0.2812, 0.7412], ["Ba", 0.6465, 0.485, 0.4079], ["O", 0.9541, 0.3656, 0.9355]]}, "structure_after_r2scan": {"lattice_angstrom": [[11.947, 0.214, 0.282], [0.214, 13.084, 0.325], [0.282, 0.325, 12.868]], "sites_fractional": [["Nb", 0.4076, 0.7393, 0.7947], ["Ba", 0.1477, 0.7026, 0.9405], ["Nb", 0.116, 0.5071, 0.1477], ["O", 0.7256, 0.5619, 0.1956], ["Ba", 0.1009, 0.2652, 0.0502], ["Nb", 0.5673, 0.2558, 0.906], ["O", 0.2768, 0.9906, 0.3069], ["O", 0.7629, 0.0589, 0.5275], ["Ba", 0.3099, 0.588, 0.3139], ["Nb", 0.6473, 0.6045, 0.08], ["Ba", 0.6312, 0.4907, 0.7615], ["Ba", 0.6574, 0.9581, 0.0277], ["O", 0.8834, 0.2348, 0.1344], ["O", 0.316, 0.1387, 0.5141], ["Ba", 0.082, 0.4882, 0.7988], ["Ba", 0.3568, 0.8335, 0.439], ["O", 0.85, 0.9152, 0.9472], ["Ba", 0.0671, 0.2132, 0.7609], ["O", 0.0942, 0.1093, 0.939], ["O", 0.6978, 0.2908, 0.8352], ["O", 0.6461, 0.7467, 0.0619], ["O", 0.8493, 0.4118, 0.6747], ["Ba", 0.3941, 0.2993, 0.6418], ["Nb", 0.8639, 0.5283, 0.5921], ["O", 0.7058, 0.5524, 0.956], ["Ba", 0.8992, 0.6234, 0.2922], ["Ba", 0.4082, 0.7796, 0.0635], ["O", 0.931, 0.064, 0.6957], ["O", 0.9457, 0.9074, 0.5292], ["Nb", 0.2987, 0.0321, 0.6131], ["O", 0.55, 0.1638, 0.639], ["Ba", 0.1521, 0.8434, 0.2066], ["Ba", 0.3804, 0.4594, 0.0065], ["O", 0.2052, 0.8679, 0.0124], ["Ba", 0.1302, 0.4275, 0.4969], ["O", 0.3519, 0.7671, 0.2515], ["O", 0.2748, 0.7407, 0.7279], ["Ba", 0.8282, 0.3699, 0.9921], ["O", 0.09, 0.5015, 0.3003], ["O", 0.5718, 0.4205, 0.5998], ["O", 0.1919, 0.9479, 0.5672], ["O", 0.0866, 0.2556, 0.389], ["Ba", 0.8067, 0.9383, 0.351], ["Ba", 0.6692, 0.2062, 0.2069], ["O", 0.7023, 0.2826, 0.3826], ["O", 0.431, 0.9539, 0.608], ["O", 0.2538, 0.4252, 0.1705], ["O", 0.5705, 0.8999, 0.4092], ["O", 0.4412, 0.9708, 0.1143], ["Ba", 0.2895, 0.2865, 0.3243], ["O", 0.5175, 0.6771, 0.7104], ["Ba", 0.0911, 0.7568, 0.609], ["Ba", 0.6502, 0.7616, 0.5457], ["O", 0.5069, 0.6535, 0.4399], ["O", 0.0101, 0.5672, 0.6026], ["O", 0.5418, 0.1145, 0.9141], ["O", 0.9831, 0.4425, 0.1277], ["O", 0.7768, 0.7498, 0.3722], ["O", 0.4561, 0.3425, 0.8487], ["Ba", 0.2967, 0.0343, 0.9432], ["Ba", 0.3816, 0.573, 0.58], ["O", 0.2644, 0.0855, 0.7422], ["O", 0.2342, 0.6707, 0.4806], ["Ba", 0.9336, 0.0468, 0.0975], ["Ba", 0.7241, 0.2618, 0.5922], ["Ba", 0.8031, 0.7527, 0.8488], ["Ba", 0.5694, 0.0085, 0.7464], ["O", 0.2757, 0.1421, 0.1278], ["Ba", 0.5876, 0.7636, 0.2839], ["O", 0.4982, 0.5787, 0.1137], ["O", 0.4479, 0.8603, 0.8524], ["O", 0.8371, 0.4972, 0.4547], ["Ba", 0.026, 0.9454, 0.8515], ["O", 0.7341, 0.0232, 0.1792], ["O", 0.4589, 0.1454, 0.2727], ["Ba", 0.5454, 0.0827, 0.4569], ["O", 0.0031, 0.7457, 0.8072], ["O", 0.1026, 0.6533, 0.145], ["O", 0.5842, 0.3047, 0.0365], ["Nb", 0.3684, 0.0577, 0.2069], ["O", 0.0028, 0.9712, 0.2674], ["Ba", 0.0912, 0.06, 0.4121], ["O", 0.1683, 0.5089, 0.9957], ["O", 0.3796, 0.6504, 0.9092], ["Ba", 0.9165, 0.335, 0.3059], ["O", 0.3495, 0.4221, 0.4465], ["O", 0.7551, 0.8923, 0.6947], ["Nb", 0.8512, 0.9803, 0.6163], ["O", 0.7687, 0.623, 0.6568], ["O", 0.1835, 0.372, 0.6838], ["Ba", 0.6031, 0.4599, 0.4084], ["O", 0.0072, 0.3398, 0.8916]]}, "run_times": ["r²SCAN and HSE06 on the channel's crystal in our DFT code (4 atoms): 11 s on 16 vCPUs (Intel Xeon).", "melt and quench of the insulator on the channel with PET-MAD, 10 runs (269 atoms): 1,080 to 2,506 s each on 16 vCPUs (AMD EPYC).", "r²SCAN relaxation of the stack in our DFT code, 10 runs (359 atoms): 585 to 1,638 s each on 16 vCPUs (Intel Xeon).", "melt, quench and vibrations of the glass with PET-MAD, on its energy's gradient, 6 runs (92 atoms): 3,452 to 3,531 s each on 4 vCPUs (AMD EPYC).", "r²SCAN relaxation of the glass in our DFT code, 6 runs (92 atoms): 336 to 816 s each on 16 vCPUs (AMD EPYC).", "levels of the glass in our DFT code, once with HSE06 and twice with dielectric-dependent PBE0, 6 runs (92 atoms): 296 to 708 s each on 16 vCPUs (AMD EPYC, Intel Xeon)."]}